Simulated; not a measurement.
{"formula": "Y2Mo3O12", "space_group": "Pba2", "property": "point defect", "of": {"defect": "interstitial H"}, "method": {"name": "HSE06 supercell at one k-point, with the atoms held where r²SCAN left them after a search in PBEsol, and corrected for its size", "program": "VASP 6.6.1, with our DFT code for the band gap and the permittivities, and pydefect 0.10.1 for the correction"}, "notes": ["Charges from +1 to −1 were calculated, in a supercell of 68 atoms whose images lie 10.3 Å apart. There, at one mean-value k-point, away from Γ, VASP relaxed eleven defect structures with PBEsol, and then, with r²SCAN, the best at each charge that the defect held. A relaxation stops, often at its first step in the second functional, once it is predicted to gain under 4 meV more in the first or 8 meV in the second, and that gain is counted. One that runs out of steps may have up to 50 meV left. The size correction (after Kumagai and Oba) uses a static permittivity of 8.2 to 8.4 by axis.", "Only its likeliest places were calculated, so a lower one may have been missed. Only the nearest neighbours are listed, so longer bonds may be left out.", "The remaining notes are on the crystal's structure and ground state.", "A real form can lie above another if it is made at high pressure or temperature. DFT can also misrank two forms, as r²SCAN puts rutile above anatase, and hcp Co above bcc.", "In a wide-gap oxide of Ti, V, Nb, Ta, Mo or W, the gap in r²SCAN is typically 0 to 15% below the measured edge of absorption, by our tests."], "caution": "Some of these results are doubtful; see the notes after them.", "structure": {"cell": {"a": 10.319, "b": 10.353, "c": 10.601}, "sites": [["Y", "4c", 0.0067, 0.1876, 0], ["Y", "4c", 0.1878, 0.5038, 0.4744], ["Mo", "4c", 0.0026, 0.7937, 0.38], ["Mo", "4c", 0.205, 0.5119, 0.0936], ["Mo", "4c", 0.2422, 0.7563, 0.7368], ["O", "4c", 0.0065, 0.3726, 0.4284], ["O", "4c", 0.0224, 0.1951, 0.2166], ["O", "4c", 0.1188, 0.1168, 0.4566], ["O", "4c", 0.1141, 0.3854, 0.0278], ["O", "4c", 0.122, 0.8291, 0.8306], ["O", "4c", 0.1279, 0.9945, 0.0476], ["O", "4c", 0.1446, 0.1807, 0.837], ["O", "4c", 0.1546, 0.665, 0.0419], ["O", "4c", 0.1589, 0.8475, 0.4185], ["O", "4c", 0.1695, 0.6421, 0.6363], ["O", "4c", 0.1823, 0.3746, 0.6427], ["O", "4c", 0.1921, 0.5105, 0.2583]], "relaxed_in": "r²SCAN", "starting_structure": "a measured one from the Crystallography Open Database"}, "values": {"host_band_gap_eV": 5.03, "stable_charges": [1, 0, -1], "transition_levels": [{"charges": "+1/0", "above_valence_band_eV": 4.08, "below_conduction_band_eV": 0.96}, {"charges": "0/-1", "above_valence_band_eV": 4.78, "below_conduction_band_eV": 0.25}]}, "ground_state": {"method": "r²SCAN", "program": "our DFT code", "energy_above_hull_meV_per_atom": 7, "magnetic_order": "none"}, "notes_on_the_results": {"notes": ["VASP then ran HSE06 on three of the defect's structures and on the perfect cell, with the atoms held. Those are the states that were stable in r²SCAN or might become so, and the hybrid hasn't tested any other charge. The valence-band top is the perfect cell's highest level, moved by r²SCAN's step from its k-point to the true top, and the gap of 5.0 eV is HSE06's by our DFT code.", "As the Fermi level rises through the gap, the defect's charge goes from +1 to 0, then −1. (+1/0) lies 4.08 eV above the valence-band top and 0.96 eV below the conduction-band bottom. (0/−1) lies 4.78 eV above the valence-band top and 0.25 eV below the conduction-band bottom.", "Counting from the valence-band top, the study from r²SCAN's energies, in the same gap, has (+1/0) at 4.15 eV; (0/−1) at 4.43 eV.", "At a charge of +1, it has 1 O at 0.99 Å. At a charge of 0, with one unpaired electron and 81% of the atoms' spin on one Mo, it has 1 O at 0.99 Å. At a charge of −1, it has 1 Mo at 1.71 Å.", "In the study in r²SCAN, the last electron at a charge of −1 is bound hardly more deeply, if at all, than one that traps itself in the perfect crystal, which gains 0.75 eV with its self-interaction avoided. So it may belong or pass to the host, and that charge may not be stable. In such a compound of Mo, HSE06's gap may be too wide as well as too narrow, and the levels' depths err with it.", "The remaining notes are on the crystal's structure and ground state.", "The crystal lies 7 meV per atom above another structure of this formula, one built by analogy with a form of Sm₂Mo₃O₁₂, in space group C2/c."], "on_the_method": {"known_error": "This sort of defect wasn't checked systematically, but donors' levels deeper than 0.1 eV were 0.3 eV from measured ones on average, and anion vacancies' 0.5 eV."}}, "run_times": {"this_property": ["Our DFT code, r²SCAN single point (68 atoms, 3×3×3 k-mesh): 26 s on 16 vCPUs (AMD EPYC).", "Our DFT code, HSE06 single point with band energies (68 atoms, 4 k-points, bands at 2 k-points): 5.6 min on 32 vCPUs (AMD EPYC).", "Our DFT code, r²SCAN single point with band energies (68 atoms, 3×3×3 k-mesh, bands at 4 k-points): 28 s on 16 vCPUs (AMD EPYC).", "Our DFT code, r²SCAN DFPT Γ-point phonons, permittivity and Born charges with their ground state (68 atoms, 3×3×3 k-mesh, further k-points of its own for the field's response): 20 min on 16 vCPUs (AMD EPYC).", "pydefect, finite-size charge corrections, 13 runs: 2 to 3 s each on 4 vCPUs, summing to 28 s.", "Its runs, timed or not, include those on the perfect crystal, and the semilocal search for the defect's structures."]}}